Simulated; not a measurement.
{"property": "energy of a planar fault", "host": "C", "host_structure": "diamond-cubic", "fault": "coherent twin boundary on (1 1 1)", "condition": "+2% of biaxial strain", "series": ["The coherent twin boundary on (1 1 1) in diamond-cubic C, by biaxial strain"], "definition": "The energy is the excess over the perfect crystal, for each unit of the fault's area. The strain lies in the fault's plane, and the crystal is free along the normal.", "method": "r²SCAN, with plane waves and PAW, in a periodic cell of 68 atoms with no vacuum, and two boundaries in its 70 Å. The stacking defines the structure, so none was searched for. The atoms and the cell relaxed along the normal, keeping the threefold symmetry. The plane waves faded out smoothly about a cutoff of 390 eV, with Gaussian smearing of 0.01 eV, and energies are taken to zero width. It was relaxed on 10×10×1 k-points, and its energy is on 18×18×1. The DFT code's search for lower electronic states ran on each final structure, and included magnetic ones. HSE06, PBEsol and LDA repeated it as single points on r²SCAN's structures, at 390, 390 and 390 eV. The structures were scaled by 0.998 for PBEsol and 0.992 for LDA, which brings the pure host to that functional's own volume. HSE06 took the coarser mesh, and its energies add r²SCAN's change from that to the finer one. TASK gave band edges alone. There is no spin–orbit coupling, and no vibration or temperature. Neighbours are listed out to 1.88 Å, or to 1.22 times the nearest one's distance if that is more.", "known_errors": "Against measured intrinsic, I2 and single Shockley faults in 20 semiconductors, the median error was 10% (6 mJ/m²) in r²SCAN, 11% in HSE06, 18% in PBEsol and 29% in LDA. r²SCAN missed by a factor of 1.7 to 4.6 in ZnO, where it was low, and in GaN, InN, BeO, ZnS and ZnSe, where it was high. Other stackings' energies weren't checked. Cells half as long again moved 14 faults' energies by 1.2 mJ/m² (0.5%) on average, and at most by 9 (2.5%). The effect of strain or of carriers hasn't been checked against measurements.", "fault_energy_mJ_per_m2": {"r2SCAN": 182, "HSE06": 193, "PBEsol": 157, "LDA": 169}, "agreement": "The methods agree on the sign. They span 36, or 21% of their mean size.", "band_edges": {"about": "These are one-electron levels of the repeated cell, with no exciton. Each shift is from the perfect crystal's edge, aligned by the atoms' potentials midway between faults, and a narrowing over the gap means that the bands overlap. r²SCAN looked for the edges at the crystal's valleys and along lines of the plane's zone, and the other functionals took its best k-points, which are in the cell's first two reciprocal vectors. A share is a level's within 4 Å of a fault's middle, where 24% of the atoms lie. A level that the fault binds weakly or repels depends on the faults' spacing. A shift away from the gap comes from the repetition, and a lone fault has none. Against 12 measured falls of an exciton's energy at stacking faults, HSE06's narrowing had a median error of 23% (0.03 eV). It was within 15% for six of seven faults in 4H-SiC and 78% too large for the (4,1) fault, and 31 to 52% too small in GaN, ZnO and GaAs. Other boundaries' levels weren't checked. Cells half as long again moved five narrowings by 0.02 eV (14%) on average, and more than doubled 3C-SiC's, which is polar.", "HSE06": {"perfect_gap_eV": 5.177, "narrowing_eV": -0.019, "last_filled_level": {"shift_eV": 0.02, "share_near_a_fault": 0.34, "k_in_the_plane": [0.0, 0.0]}, "first_empty_level": {"shift_eV": 0.039, "share_near_a_fault": 0.12, "k_in_the_plane": [0.365, 0.0]}}, "r2SCAN": {"perfect_gap_eV": 4.25, "narrowing_eV": -0.021, "last_filled_level": {"shift_eV": 0.018, "share_near_a_fault": 0.34, "k_in_the_plane": [0.0, 0.0]}, "first_empty_level": {"shift_eV": 0.039, "share_near_a_fault": 0.12, "k_in_the_plane": [0.365, 0.0]}}, "TASK": {"perfect_gap_eV": 4.228, "narrowing_eV": -0.028, "last_filled_level": {"shift_eV": 0.016, "share_near_a_fault": 0.33, "k_in_the_plane": [0.0, 0.0]}, "first_empty_level": {"shift_eV": 0.044, "share_near_a_fault": 0.1, "k_in_the_plane": [0.365, 0.0]}}, "agreement_on_the_narrowing": "The methods agree on the sign. They span 0.009, or 40% of their mean size."}, "at_the_fault_r2SCAN": {"energy_for_each_cell_of_the_plane_meV": 64.9, "area_of_that_cell_ang2": 5.71, "on_the_coarser_mesh_mJ_per_m2": 182, "expansion_along_the_normal_ang": 0.032, "layers_by_cubic_or_hexagonal_stacking": "cccccccchcccccccccccccccchcccccccc", "nearest_inequivalent_atoms": [{"element": "C", "height_ang": -5.4, "stacking": "cubic", "neighbours_ang": "1 C at 1.539, 3 C at 1.568", "bader_charge_e": 0.0}, {"element": "C", "height_ang": -4.89, "stacking": "cubic", "neighbours_ang": "1 C at 1.539, 3 C at 1.568", "bader_charge_e": 0.0}, {"element": "C", "height_ang": -3.35, "stacking": "cubic", "neighbours_ang": "1 C at 1.539, 3 C at 1.568", "bader_charge_e": 0.0}, {"element": "C", "height_ang": -2.84, "stacking": "cubic", "neighbours_ang": "1 C at 1.538, 3 C at 1.568", "bader_charge_e": 0.0}, {"element": "C", "height_ang": -1.3, "stacking": "cubic", "neighbours_ang": "1 C at 1.538, 3 C at 1.570", "bader_charge_e": 0.01}, {"element": "C", "height_ang": -0.78, "stacking": "hexagonal", "neighbours_ang": "4 C at 1.569", "bader_charge_e": -0.01}]}, "perfect_crystal_r2SCAN": {"space_group": "Fd-3m (227)", "unstrained_cell_to_which_the_indices_refer": {"a_ang": 3.56, "b_ang": 3.56, "c_ang": 3.56, "alpha": 90.0, "beta": 90.0, "gamma": 90.0}, "bulk_modulus_at_fixed_shape_and_sites_GPa": 452, "unstrained_gap_eV": 4.36, "stress_xx_yy_zz_GPa_tension_positive": [23.5, 23.5, 0.0], "atoms": [{"element": "C", "neighbours_ang": "1 C at 1.540, 3 C at 1.568", "bader_charge_e": 0.0}]}, "structure_r2SCAN": {"space_group": "P6_3/mmc (194)", "cell_ang": [[2.568, 0.0, 0.0], [1.284, 2.224, 0.0], [0.0, 0.0, 69.816]], "atoms_ang": ["C 0.000 0.000 -0.032", "C 0.000 0.000 1.507", "C 2.568 1.482 2.019", "C 2.568 1.482 3.559", "C 1.284 0.741 4.071", "C 1.284 0.741 5.610", "C 0.000 0.000 6.122", "C 0.000 0.000 7.662", "C 2.568 1.482 8.174", "C 2.568 1.482 9.713", "C 1.284 0.741 10.225", "C 1.284 0.741 11.765", "C 0.000 0.000 12.277", "C 0.000 0.000 13.816", "C 2.568 1.482 14.328", "C 2.568 1.482 15.866", "C 1.284 0.741 16.383", "C 1.284 0.741 17.948", "C 2.568 1.482 18.465", "C 2.568 1.482 20.003", "C 0.000 0.000 20.515", "C 0.000 0.000 22.055", "C 1.284 0.741 22.567", "C 1.284 0.741 24.106", "C 2.568 1.482 24.618", "C 2.568 1.482 26.158", "C 0.000 0.000 26.670", "C 0.000 0.000 28.209", "C 1.284 0.741 28.721", "C 1.284 0.741 30.261", "C 2.568 1.482 30.773", "C 2.568 1.482 32.312", "C 0.000 0.000 32.824", "C 0.000 0.000 34.364", "C 1.284 0.741 34.876", "C 1.284 0.741 36.415", "C 2.568 1.482 36.927", "C 2.568 1.482 38.467", "C 0.000 0.000 38.979", "C 0.000 0.000 40.518", "C 1.284 0.741 41.030", "C 1.284 0.741 42.570", "C 2.568 1.482 43.082", "C 2.568 1.482 44.621", "C 0.000 0.000 45.133", "C 0.000 0.000 46.673", "C 1.284 0.741 47.185", "C 1.284 0.741 48.724", "C 2.568 1.482 49.237", "C 2.568 1.482 50.775", "C 0.000 0.000 51.291", "C 0.000 0.000 52.857", "C 2.568 1.482 53.373", "C 2.568 1.482 54.911", "C 1.284 0.741 55.423", "C 1.284 0.741 56.963", "C 0.000 0.000 57.475", "C 0.000 0.000 59.014", "C 2.568 1.482 59.526", "C 2.568 1.482 61.066", "C 1.284 0.741 61.578", "C 1.284 0.741 63.117", "C 0.000 0.000 63.629", "C 0.000 0.000 65.169", "C 2.568 1.482 65.681", "C 2.568 1.482 67.220", "C 1.284 0.741 67.732", "C 1.284 0.741 69.272"]}, "run_times": ["r²SCAN relaxation of the perfect crystal, in the DFT code (2 atoms): 6 s on 8 vCPUs (AMD EPYC).", "r²SCAN relaxation of a fault, with single points of it and of the perfect crystal, in the DFT code (68 atoms): 137 s on 16 vCPUs (AMD EPYC).", "HSE06 single points on r²SCAN's structures, in the DFT code (68 atoms): 552 s on 16 vCPUs (Intel Xeon).", "PBEsol search for the perfect crystal's volume, in the DFT code (2 atoms): 3 s on 8 vCPUs (AMD EPYC).", "PBEsol single points on r²SCAN's structures, in the DFT code (68 atoms): 262 s on 16 vCPUs (Intel Xeon).", "LDA search for the perfect crystal's volume, in the DFT code (2 atoms): 3 s on 8 vCPUs (AMD EPYC).", "LDA single points on r²SCAN's structures, in the DFT code (68 atoms): 246 s on 16 vCPUs (Intel Xeon).", "TASK single points on r²SCAN's structures, in the DFT code (68 atoms): 1,327 s on 16 vCPUs (Intel Xeon)."]}